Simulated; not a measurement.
{"formula": "Eu2Tl3In", "space_group": "P3m1", "property": "magnetic ground state among collinear orders", "method": {"name": "r²SCAN", "program": "dft", "known_error": "On compounds whose moments are Eu's in our tests, it told rightly whether a magnet has a net moment or is an antiferromagnet in 40 of 65, gave a net moment to 25 of the 51 antiferromagnets, and gave moments to all 6 that have no magnetic order. Its competing phases and elements may have used any of our builds. Put on one zero, their energies agreed within 0.13 meV per atom in nine of ten, but about one magnetic run in fifty ended in another state."}, "notes": ["The moments are spins alone, and a site's is that within a sphere whose radius is about 0.4 of its atom's shortest bond.", "A label such as Eu1 counts that element's sites, in the structure's order.", "The values with spin–orbit coupling rest on a further run, with no atom moved and the spins started along c. All the others leave it out.", "r²SCAN puts Eu's filled 4f levels too high, which narrows the gap of a compound of divalent Eu or closes it, and its volume can be 5% too small.", "r²SCAN can choose the wrong magnetic order in a metal."], "caution": "Some of these results are doubtful; see the notes after them.", "values": {"magnetic_order": "antiferromagnetic", "kind_of_order_is_decided_in_this_method": true, "net_moment_μB_per_formula_unit": 0.0, "site_moments_μB": {"Eu1": [6.94, -6.94], "Eu2": [6.94, -6.94]}, "with_spin_orbit": {"sizes_of_spin_moments_μB": {"Eu": 6.9}}, "without_it_on_the_same_k_points": {"sizes_of_spin_moments_μB": {"Eu": 6.93}}, "list_of_orders": [{"order": "the ground state's order (spins opposed in none of the Eu1–Eu2 pairs at 4.01 Å and 1/3 of the Eu1–Eu1 pairs at 5.05 Å)", "energy_meV_per_magnetic_atom": -6.0}, {"order": "spins opposed in none of the Eu1–Eu2 pairs at 4.01 Å and 2/3 of the Eu1–Eu1 pairs at 5.05 Å", "energy_meV_per_magnetic_atom": -3.4}, {"order": "spins opposed in half of the Eu1–Eu2 pairs at 4.01 Å and none of the Eu1–Eu1 pairs at 5.05 Å", "energy_meV_per_magnetic_atom": -2.3}, {"order": "parallel spins", "energy_meV_per_magnetic_atom": 0}, {"order": "spins opposed in all of the Eu1–Eu2 pairs at 4.01 Å and 2/3 of the Eu1–Eu1 pairs at 5.05 Å", "energy_meV_per_magnetic_atom": 8.9}]}, "structure": {"cell": {"a": 5.053, "c": 8.018}, "sites": [["Eu", "1a", 0, 0, 0], ["Eu", "1a", 0, 0, 0.4994], ["Tl", "1b", "1/3", "2/3", 0.2021], ["Tl", "1b", "1/3", "2/3", 0.7951], ["Tl", "1c", "2/3", "1/3", 0.305], ["In", "1c", "2/3", "1/3", 0.7072]], "relaxed_in": "r²SCAN", "starting_structure": "a calculated one from the Open Quantum Materials Database"}, "ground_state": {"method": "r²SCAN", "program": "dft", "energy_above_hull_meV_per_atom": 4}, "notes_on_the_results": {"notes": ["By their coarse meshes of k-points, the list's energies can be several meV off.", "Spins are parallel out to 4.01 Å, and opposed in 1/3 of the Eu1–Eu1 pairs at 5.05 Å and in 1/3 of the Eu2–Eu2 pairs at 5.05 Å. The spins form (100) layers 4.4 Å apart, two up and two down.", "This is the lowest state found from nine collinear starts. The list's distances and energies, per Eu, are from rougher runs with fewer k-points, on the structure relaxed from parallel spins. With the full k-points, and relaxed only where that promised a gain, this state lies 5.1 meV per Eu below parallel spins. Relaxing this order promised next to no gain, so its structure is the one to which the parallel start relaxed. The list leaves out further states, from +3.1 up.", "Spin–orbit coupling takes the ground state's density of states at the Fermi level from 0.21 to 0.25 per eV per atom."]}}